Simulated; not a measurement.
{"formula": "C10H13NO5Rh", "space_group": "P-1", "property": "Bader charges", "method": {"name": "r²SCAN+rVV10, with Bader's analysis of the density", "program": "our DFT code", "known_error": "In our tests on over 100 crystals, our DFT code's and VASP's mean charges of an element differed by 0.01 e in the median, and by about 0.3 e at most, in perchlorates, where our DFT code's match a calculation with all the electrons."}, "notes": ["Sites are numbered by element in the order of the structure's list, and are given only where an element's atoms differ by 0.05 e or more.", "A Bader charge is not an oxidation state: in a salt it's usually smaller, and in an alloy it also counts how the atoms share the space.", "Our own script averages the atoms' charges, and gives any maximum of the density on a bond between two like atoms of a non-metal or metalloid to those atoms.", "The remaining notes are on the crystal's structure and ground state.", "In a crystal of molecules, the gap in r²SCAN+rVV10 was typically 35 to 45% narrower than by G₀W₀ in our tests."], "values": {"mean_charges_e": {"N": -1.3, "H": 0.11, "Rh": 1.07, "C": 0.47, "O": -1.18}, "charges_of_unlike_sites_e": {"H1": 0.1, "H2": 0.06, "H3": 0.09, "H4": 0.06, "H5": 0.05, "H6": 0.05, "H7": 0.11, "H8": 0.1, "H9": 0.04, "H10": 0.06, "H11": 0.04, "H12": 0.62, "H13": 0.06, "C1": -0.03, "C2": 0.52, "C3": -0.05, "C4": 0.52, "C5": -0.02, "C6": -0.02, "C7": 1.64, "C8": -0.03, "C9": 0.55, "C10": 1.65}, "mean_basin_volumes_Å3": {"N": 12.7, "H": 5.7, "Rh": 13.3, "C": 8.8, "O": 15.1}}, "structure": {"cell": {"a": 6.991, "b": 8.041, "c": 10.454, "alpha": 91.21, "beta": 96.49, "gamma": 115.01}, "sites": [["N", "2i", 0.1316, 0.3906, 0.23], ["H", "2i", 0.0413, 1.0118, 0.3741], ["H", "2i", 0.018, 0.8706, 0.0493], ["H", "2i", 0.0322, 0.4844, 0.6882], ["H", "2i", 0.0916, 0.8359, 0.3043], ["H", "2i", 0.0977, 0.0957, 0.7796], ["H", "2i", 0.2459, 0.9405, 0.54], ["H", "2i", 0.2722, 0.2535, 0.1344], ["H", "2i", 0.3307, 0.5864, 0.8716], ["H", "2i", 0.3043, 0.7537, 0.1763], ["H", "2i", 0.2793, 0.8903, 0.7031], ["H", "2i", 0.427, 0.9605, 0.102], ["H", "2i", 0.4258, 0.2849, 0.8485], ["H", "2i", 0.5016, 0.0445, 0.6363], ["Rh", "2i", 0.3736, 0.4648, 0.4039], ["C", "2i", 0.0266, 0.7828, 0.9723], ["C", "2i", 0.0342, 0.5665, 0.7726], ["C", "2i", 0.0327, 0.1181, 0.6855], ["C", "2i", 0.1355, 0.2851, 0.1301], ["C", "2i", 0.2004, 0.625, 0.8737], ["C", "2i", 0.1988, 0.7376, 0.9761], ["C", "2i", 0.2033, 0.2597, 0.6206], ["C", "2i", 0.3533, 0.9201, 0.6148], ["C", "2i", 0.3726, 0.8104, 0.0888], ["C", "2i", 0.4008, 0.7635, 0.5738], ["O", "2i", 0.1538, 0.2823, 0.5045], ["O", "2i", 0.3021, 0.6709, 0.468], ["O", "2i", 0.3868, 0.3487, 0.6861], ["O", "2i", 0.4602, 0.2634, 0.3517], ["O", "2i", 0.4558, 0.233, 0.9276]], "relaxed_in": "r²SCAN+rVV10", "starting_structure": "a measured one from the Crystallography Open Database"}, "ground_state": {"method": "r²SCAN+rVV10", "program": "our DFT code", "energy_above_hull_meV_per_atom": 171, "magnetic_order": "none"}, "notes_on_the_results": {"notes": ["The remaining notes are on the crystal's structure and ground state.", "Its volume ends 8% smaller than in the measured structure from which it began. The calculation leaves out thermal and zero-point expansion."]}, "run_times": {"this_property": ["Our DFT code, r²SCAN+rVV10 single point with Bader charges (60 atoms, 80 k-points): 35 s on 16 vCPUs (Intel Xeon)."]}}